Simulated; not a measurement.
{"material": "MoSeTe on WTeSe", "family": "stacked monolayers of transition-metal dichalcogenides", "design": {"first": "WTeSe", "second": "MoSeTe"}, "what": "The band offsets of one monolayer on another. The barrier for an electron is the second sheet's conduction edge less the first's, and for a hole the first's valence edge less the second's. Where a sheet's two faces are of different elements, the one named last faces the other sheet. A polar sheet's free structure may be given either way up. No sheet's stability was tested. Structures are Cartesian, in Å.", "method": "Each free sheet is relaxed in r²SCAN+rVV10 within its structure type, after a rough relaxation in PBEsol. Its band edges against the vacuum are HSE06's, with r²SCAN's shift by spin–orbit coupling. A slightly strained common cell, relaxed in r²SCAN+rVV10, adds the dipole that joining makes. It stands for a twisted or incommensurate stack, on which the spacing and binding depend. The sheets' mixing of states and screening of each other are left out, as are excitons, and an alloy is one ordered cell. All is in VASP, without spin polarisation.", "check_against_measurements": {"summary": "Five measured barriers for electrons, all between dichalcogenides of Mo, W or Pt, were missed by 0.07 eV on average, and the difference between two that share a sheet by 0.13 eV, against 0.29 for predicting no change. Three are differences of excitons' energies that neglect their binding, so are probably too small (Baranowski 2017, Catanzaro 2023, Zhao 2024), one is converted from a valence offset (Li 2021, with Goryca 2019's gaps), and the only one from tunnelling spectra was missed by 0.26 eV (Zhang 2025). No polar sheet, no sheet of Zr, Hf or Pd, and no gap or binding energy was checked.", "properties": {"barrier for electrons": {"bar": "missed, with only five measured junctions and four independent changes, where it asks for six of each (their error in a change was 0.13 eV, against 0.29 for predicting none)", "least_change_taken_as_resolved": "0.3 eV"}}, "failed": {"barrier for holes": "an error in a change of 1.12 eV, against a bar of 0.35 and 1.07 for predicting no change, mostly through three doubtful measurements among nine"}}, "first": {"name": "WTeSe", "formula": "WTeSe", "structure_type": "trigonal prisms, like MoS₂", "edges_against_the_facing_vacuum_eV": {"r2SCAN": {"valence": -5.487, "conduction": -4.011}, "HSE06": {"valence": -5.675, "conduction": -3.876}, "HSE06_with_spin_orbit_shift": {"valence": -5.42, "conduction": -3.926}}, "edges_in_this_cell's_zone": ["K", "K"], "gap_eV": 1.493, "least_direct_gap_eV": 1.493, "vacuum_rise_from_far_to_facing_side_eV": 0.772, "before_relaxing": {"symbols": ["Se", "W", "Te"], "cell": [[3.3667, 0.0, 0.0], [-1.68335, 2.915648, 0.0], [0.0, 0.0, 17.626594]], "positions": [[-0.0, 1.943765, 7.0], [0.0, 0.0, 8.681272], [-0.0, 1.943765, 10.626594]]}, "relaxed": {"symbols": ["Se", "W", "Te"], "cell": [[3.420132, 0.0, 0.0], [-1.710066, 2.961921, 0.0], [0.0, 0.0, 17.471381]], "positions": [[-0.0, 1.974614, 7.0], [-0.0, 0.0, 8.614194], [-0.0, 1.974614, 10.471381]]}}, "second": {"name": "MoSeTe", "formula": "MoTeSe", "structure_type": "trigonal prisms, like MoS₂", "edges_against_the_facing_vacuum_eV": {"r2SCAN": {"valence": -4.926, "conduction": -3.547}, "HSE06": {"valence": -5.104, "conduction": -3.388}, "HSE06_with_spin_orbit_shift": {"valence": -4.988, "conduction": -3.395}}, "edges_in_this_cell's_zone": ["K", "K"], "gap_eV": 1.592, "least_direct_gap_eV": 1.592, "vacuum_rise_from_far_to_facing_side_eV": -0.82, "before_relaxing": {"symbols": ["Se", "Mo", "Te"], "cell": [[3.3536, 0.0, 0.0], [-1.6768, 2.904303, 0.0], [0.0, 0.0, 17.613473]], "positions": [[-0.0, 1.936202, 7.0], [0.0, 0.0, 8.674731], [-0.0, 1.936202, 10.613473]]}, "relaxed": {"symbols": ["Se", "Mo", "Te"], "cell": [[3.423682, 0.0, 0.0], [-1.711841, 2.964995, 0.0], [0.0, 0.0, 17.458476]], "positions": [[-0.0, 1.976664, 7.0], [-0.0, 0.0, 8.606471], [-0.0, 1.976664, 10.458476]]}}, "alignment": "type II, with electrons in WTeSe and holes in MoSeTe, 1.14 eV apart", "barriers_from_first_into_second_eV": {"electron": 0.448, "hole": -0.349}, "stack": {"principal_strains": [[0.0005, 0.0005], [-0.0005, -0.0005]], "spacing_A": 3.733, "rigid_binding_meV_per_A2": 17.58, "rise_of_second_sheet_by_the_dipole_eV": -0.083, "before_relaxing": {"symbols": ["Se", "W", "Te", "Se", "W", "Te", "Se", "W", "Te", "Se", "W", "Te", "Se", "W", "Te", "Se", "W", "Te", "Se", "W", "Te", "Se", "Mo", "Te", "Se", "Mo", "Te", "Se", "Mo", "Te", "Se", "Mo", "Te", "Se", "Mo", "Te", "Se", "Mo", "Te", "Se", "Mo", "Te"], "cell": [[9.053516, 0.0, 0.0], [-4.526757, 7.840574, 0.0], [0.0, 0.0, 24.358857]], "positions": [[3.880078, 0.746721, 10.471381], [5.820117, 1.120082, 8.857187], [3.880078, 0.746721, 7.0], [3.233399, 4.106967, 10.471381], [5.173438, 4.480328, 8.857187], [3.233399, 4.106967, 7.0], [0.64668, 1.866803, 10.471381], [2.586719, 2.240164, 8.857187], [0.64668, 1.866803, 7.0], [2.586719, 7.467214, 10.471381], [0.0, 0.0, 8.857187], [2.586719, 7.467214, 7.0], [0.0, 5.22705, 10.471381], [1.940039, 5.60041, 8.857187], [0.0, 5.22705, 7.0], [6.466797, 2.986885, 10.471381], [-0.64668, 3.360246, 8.857187], [6.466797, 2.986885, 7.0], [-3.233398, 6.347132, 10.471381], [-1.293359, 6.720492, 8.857187], [-3.233398, 6.347132, 7.0], [2.25004, 5.023688, 17.358857], [1.60336, 6.890492, 15.752386], [2.25004, 5.023688, 13.900381], [4.836758, 2.783524, 17.358857], [4.190078, 4.650328, 15.752386], [4.836758, 2.783524, 13.900381], [7.423477, 0.54336, 17.358857], [6.776797, 2.410164, 15.752386], [7.423477, 0.54336, 13.900381], [-0.983359, 3.903606, 17.358857], [-1.630039, 5.77041, 15.752386], [-0.983359, 3.903606, 13.900381], [1.60336, 1.663442, 17.358857], [0.95668, 3.530246, 15.752386], [1.60336, 1.663442, 13.900381], [-0.336679, 7.263852, 17.358857], [3.543399, 1.290082, 15.752386], [-0.336679, 7.263852, 13.900381], [5.483438, 6.14377, 17.358857], [0.31, 0.17, 15.752386], [5.483438, 6.14377, 13.900381]]}, "relaxed": {"symbols": ["Se", "W", "Te", "Se", "W", "Te", "Se", "W", "Te", "Se", "W", "Te", "Se", "W", "Te", "Se", "W", "Te", "Se", "W", "Te", "Se", "Mo", "Te", "Se", "Mo", "Te", "Se", "Mo", "Te", "Se", "Mo", "Te", "Se", "Mo", "Te", "Se", "Mo", "Te", "Se", "Mo", "Te"], "cell": [[9.053516, 0.0, 0.0], [-4.526757, 7.840574, 0.0], [0.0, 0.0, 24.665808]], "positions": [[3.878929, 0.749183, 10.473215], [5.820048, 1.120095, 8.858055], [3.880287, 0.746839, 7.000578], [3.234672, 4.106036, 10.472806], [5.17388, 4.479816, 8.857442], [3.233545, 4.106714, 7.000476], [0.643543, 1.868099, 10.47025], [2.586323, 2.240308, 8.85748], [0.646555, 1.866506, 7.000267], [2.585207, 7.463517, 10.470383], [-0.000568, 0.000114, 8.857169], [2.587055, 7.467254, 7.000324], [0.000989, 5.227394, 10.474959], [1.93996, 5.599504, 8.856828], [-6e-06, 5.227132, 7.000371], [6.468255, 2.986367, 10.474114], [-0.646988, 3.360925, 8.85693], [6.466511, 2.986995, 7.000623], [-3.231275, 6.348234, 10.465873], [-1.292273, 6.721079, 8.857137], [-3.233499, 6.347366, 7.0], [2.250003, 5.023515, 17.665707], [1.603296, 6.8908, 16.058545], [2.24862, 5.025753, 14.202765], [4.835907, 2.78346, 17.66483], [4.188898, 4.649777, 16.059146], [4.835618, 2.78284, 14.201772], [7.423595, 0.543127, 17.665562], [6.776519, 2.410916, 16.058839], [7.424199, 0.547127, 14.205741], [-0.982871, 3.903716, 17.665246], [-1.629688, 5.769642, 16.058662], [-0.983899, 3.902181, 14.201875], [1.60344, 1.663512, 17.665808], [0.956894, 3.530366, 16.057851], [1.607471, 1.662573, 14.205349], [-0.3367, 7.263744, 17.665307], [3.544166, 1.289546, 16.058744], [-0.336351, 7.26249, 14.202985], [5.483357, 6.14409, 17.665602], [0.310299, 0.170612, 16.059497], [5.481245, 6.142204, 14.20988]]}}, "run_times": ["r²SCAN+rVV10 relaxation of a free sheet in VASP, on 9×9 k-points, 2 runs (3 atoms): 276 to 325 s each on 16 vCPUs (Intel Xeon).", "r²SCAN and HSE06 bands of a free sheet in VASP, on 18×18 k-points, 2 runs (3 atoms): 241 to 312 s each on 16 vCPUs (Intel Xeon).", "r²SCAN bands of a free sheet with spin–orbit coupling in VASP, on 36×36 k-points, 2 runs (3 atoms): 333 to 416 s each on 16 vCPUs (AMD EPYC, Intel Xeon).", "r²SCAN+rVV10 search for the stack's spacing in VASP, on 3×3 k-points (42 atoms): 2,202 s on 16 vCPUs (AMD EPYC).", "r²SCAN+rVV10 relaxation of the stack in VASP, on 3×3 k-points (42 atoms): 1,367 s on 16 vCPUs (AMD EPYC).", "r²SCAN+rVV10 energy and dipole of the stack in VASP, on 3×3 k-points (42 atoms): 749 s on 16 vCPUs (AMD EPYC).", "r²SCAN+rVV10 energy and dipole of the stack's lower sheet in VASP, on 3×3 k-points (21 atoms): 524 s on 16 vCPUs (AMD EPYC).", "r²SCAN+rVV10 energy and dipole of the stack's upper sheet in VASP, on 3×3 k-points (21 atoms): 664 s on 16 vCPUs (AMD EPYC)."]}